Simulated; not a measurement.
{"formula": "WGe2", "space_group": "Pnma", "property": "dilute substitutional solute", "of": {"solute": "P"}, "method": {"name": "r²SCAN supercell, relaxed in a fixed cell and corrected for its strain", "program": "dft", "known_error": "In pure non-magnetic metals, plain r²SCAN missed 22 measured heats of solution by 0.13 eV on average and up to 0.5, 32 changes of volume by 0.6 Å³ and up to 3.8, with transition metals' the worst, and 18 bindings with a vacancy by 0.07 eV and up to 0.2, and all three heats at saturation were 0.3 to 0.7 eV too high; no compound was checked."}, "notes": ["One atom of P took the place of one of Ge or W in a supercell of 48 atoms that repeats every 9.4 Å, and the atoms were relaxed in the fixed cell. Each of three unlike sites was calculated.", "An element's sites are numbered in the order in which the structure lists them.", "The values leave out spin–orbit coupling."], "caution": "The crystal's structure or ground state is in some doubt; see the notes after the results.", "structure": {"cell": {"a": 6.377, "b": 3.466, "c": 8.539}, "sites": [["W", "4c", 0.2486, 0.25, 0.1706], ["Ge", "4c", 0.0645, 0.25, 0.8685], ["Ge", "4c", 0.1337, 0.25, 0.4598]], "relaxed_in": "r²SCAN", "starting_structure": "a calculated one from the Materials Project"}, "values": {"replaces": "Ge", "site": ["Ge", "4c", 0.1337, 0.25, 0.4598], "heat_of_solution_from_its_element_eV": -0.42, "chemical_potential_of_the_replaced_atom_for_that_heat_from_its_element_eV": 0.0, "heat_of_solution_at_saturation_eV": 0.43, "change_of_volume_Å3_per_solute_atom": -3.1}, "ground_state": {"method": "r²SCAN", "program": "dft", "energy_above_hull_meV_per_atom": 69, "magnetic_order": "none"}, "notes_on_the_results": {"notes": ["Its heat of solution on Ge2 is −0.42 eV, counted from black P (space group Cmce; measured enthalpies usually start from red P or else from white P, which lies higher), so dissolving it gives off heat. By these energies the host lies above a mixture of other phases, and so can't grow in equilibrium. The conditions that those would set stand in for its growth, with a chemical potential, counted from the element at 0 K, of 0.00 eV for Ge. The heat would be −0.20 eV on Ge1 and 3.25 eV on W. At saturation the heat on Ge2 is 0.43 eV, with chemical potentials, counted from the elements at 0 K, of −0.85 eV for P and 0.00 eV for Ge, in equilibrium with elemental Ge, elemental W and solid WP (structure by analogy). That heat depends on how stable solid WP really is, for which only a predicted structure was used. The higher the heat at saturation, the less dissolves. The host lies 69 meV per atom above its competing phases of other formulas, and is taken as level with them for the chemical potentials, which is a convention: setting them by the host and some of those phases could move a heat by many times that much.", "With the P on Ge2, relaxing moves the nearest atoms: 4 Ge by 0.01 Å outwards; 4 W by 0.07 Å inwards. The P ends 0.03 Å off the site, and as nearest neighbours has 4 Ge at 2.52 to 2.74 Å and 4 W at 2.53 to 2.62 Å. By the cell's stress and the host's bulk modulus, each atom of P would shrink the crystal by 3.1 Å³, or 20% of a mean atom's volume. This state has no moments, and no run started with one on the solute.", "On Ge1 the P would change the volume by −2.6 Å³, and has 5 W at 2.60 to 2.78 Å and 5 Ge at 2.73 to 3.13 Å. On W it would change the volume by +8.4 Å³, ends 0.70 Å off the site, and has 6 Ge at 2.34 to 2.66 Å.", "No site between the atoms was calculated. Each cell was relaxed again after the P had been pushed 0.3 Å off its place, so that no symmetry could hold it. That gained no more than 0.02 eV. A lower form may still have been missed. Zero-point motion and the entropy of vibrations are left out.", "The remaining notes are on the crystal's structure and ground state.", "Learned potentials relaxed some other structures of this formula and put them higher, and DFT didn't calculate them, so one may still be lower."]}, "run_times": {"this_property": ["Choice of a supercell: 2 s on 16 vCPUs (AMD EPYC).", "r²SCAN single point (12 atoms, 864 k-points): 17 s on 16 vCPUs (AMD EPYC).", "r²SCAN single point, 8 runs: from 13 s (12 atoms, 864 k-points) to 2.8 min (48 atoms, 6×6×6 k-mesh) on 16 vCPUs (AMD EPYC), summing to 11 min.", "r²SCAN relaxation in a fixed cell, 9 runs (48 atoms, 3×3×3 k-mesh): from 35 s (4 steps) to 88 s (10 steps) on 16 vCPUs (AMD EPYC), summing to 8.8 min.", "Together these used 5.3 vCPU-hours.", "Its runs, timed or not, include those on the perfect crystal, but not any shared ones behind its elements' energies and its competing phases."]}}